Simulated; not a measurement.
{"material": "amorphous In₄₉Sn₃₆Ga₁₅ oxide", "family": "amorphous oxide semiconductors", "design": {"base": "In", "second": "Sn", "second_percent": 36, "third": "Ga", "third_percent": 15, "fourth": null, "fourth_percent": 0}, "nominal_atomic_percent": {"Ga": 5.6, "In": 18.28, "O": 62.69, "Sn": 13.43}, "method": "One cell of this glass, which learned potentials quenched from the melt and DFT then relaxed. One cell's values scatter about the glass's. Springs kept the hot anions from pairing. So fast a quench leaves more disorder than a real glass has, and the composition may really crystallise or unmix. VASP then calculated the cells in r²SCAN+rVV10 at one k-point, without spin. A cell counts as relaxed if no force is over 0.15 eV/Å. A learned potential proposes how the ions follow a strain or a field, and directions in which it slides are pinned. That can leave one cell's modulus a fifth too high. The moduli are Voigt's averages, an upper bound. Neighbours are counted within 1.32 times the cation's usual distance to its three nearest anions, and their means are over the cations. The mean bond length averages each kind of bond's median. The formation energy is from the elements' crystals and molecules, whose runs had their own cutoff and k-meshes, with no correction. The electrons' responses are plain r²SCAN's. The spectrum is of independent electrons on a finer mesh, with the empty bands raised by HSE06's shift. Tauc's line is fitted where α is 30,000 to 200,000 per cm, and no gap is given where it ends well below the cells' lowest transitions. The index is at 633 nm, from ε∞ in a finite field, with that spectrum's dispersion.", "check_against_measurements": {"summary": "Against measurements on dense films and bulk glasses of oxides and oxynitrides, this method's mean error, and its root-mean-square error in a change, were: density 1% low and 5% (45 cases); Young's modulus 18% low and 21% (29 cases); index 1% high and 3% (34 cases); dielectric constant κ 3% low and 37% (76 cases); Tauc gap 13% low and 23% (31 cases, and 1 with no value). Over amorphous materials of all sorts, they were 1% high and 2% for 50 bond lengths, and 1% high and 13% for 53 coordination numbers. No formation energy or thermal conductivity was compared.", "properties": {"density": {"bar": "met", "least_change_taken_as_resolved": "12%"}, "Young's modulus": {"bar": "missed, with an error in a change of 21% (23% among films), against a bar of 11% and 64% for predicting no change", "least_change_taken_as_resolved": "26%"}, "refractive index": {"bar": "missed, with an error in a change of 4.1% among films, against a bar of 3.5% and 19% for predicting no change", "least_change_taken_as_resolved": "7%"}, "dielectric constant κ": {"bar": "missed, with an error in a change of 37% (45% among films), against a bar of 15% and 90% for predicting no change", "least_change_taken_as_resolved": "57%"}, "mean bond length": {"bar": "missed, with an error in a change of 2.7% among films, against a bar of 2% and 22% for predicting no change", "least_change_taken_as_resolved": "4%"}, "mean coordination number": {"bar": "missed, with an error in a change of 13% (15% among films), against a bar of 10% and 69% for predicting no change", "least_change_taken_as_resolved": "17%"}}}, "atoms_in_the_cell": {"Ga": 5, "In": 19, "O": 64, "Sn": 14}, "density_g_per_cm3": 6.513, "youngs_modulus_gpa": 116.468, "mean_coordination": 5.5, "mean_bond_length_angstrom": 2.083, "formation_energy_ev_per_atom": -1.797, "bulk_modulus_gpa": 99.561, "shear_modulus_gpa": 44.623, "failures": [], "structure_from_the_learned_potential": {"cubic_cell_side_angstrom": 11.036, "positions_angstrom": {"Ga": [[0.221, 7.889, 8.256], [2.869, 8.637, 6.56], [0.083, 1.885, 10.214], [0.884, 7.147, 3.852], [9.139, 5.146, 1.277]], "In": [[0.182, 1.611, 6.458], [7.771, 5.929, 9.667], [10.35, 4.394, 8.517], [1.236, 5.067, 10.902], [3.06, 2.86, 8.941], [1.886, 10.581, 9.187], [6.197, 8.692, 9.599], [4.999, 0.334, 7.096], [9.837, 4.234, 4.965], [8.391, 7.052, 6.594], [10.049, 9.776, 5.3], [7.685, 10.581, 1.281], [3.145, 7.959, 0.226], [9.494, 10.731, 8.64], [8.113, 1.381, 4.994], [3.347, 4.954, 2.627], [5.278, 4.186, 0.003], [1.669, 5.334, 6.328], [10.864, 8.369, 0.508]], "O": [[5.161, 2.389, 7.029], [4.893, 3.632, 2.04], [3.458, 10.344, 6.165], [2.337, 2.005, 6.041], [2.879, 4.54, 4.637], [7.669, 5.908, 2.384], [0.776, 10.899, 5.417], [9.393, 0.314, 6.664], [1.543, 9.154, 1.366], [3.436, 0.83, 8.681], [1.291, 0.695, 10.934], [5.744, 4.531, 5.809], [0.336, 0.786, 8.505], [6.995, 7.256, 0.006], [5.842, 5.01, 8.825], [8.298, 5.654, 4.98], [7.024, 8.537, 2.61], [5.227, 6.064, 3.425], [7.56, 4.274, 0.108], [8.297, 3.058, 6.136], [3.247, 4.83, 9.951], [9.267, 9.278, 1.487], [4.214, 1.76, 4.234], [1.518, 1.257, 2.826], [6.577, 0.071, 5.776], [10.611, 8.399, 3.806], [4.102, 0.937, 1.263], [0.267, 5.794, 4.88], [9.647, 2.583, 9.251], [7.485, 7.646, 8.365], [2.114, 8.146, 4.943], [1.759, 8.897, 7.997], [10.122, 6.744, 1.768], [10.133, 2.267, 0.775], [6.049, 9.98, 0.179], [8.627, 10.699, 3.964], [6.287, 0.019, 2.902], [1.538, 4.071, 1.697], [8.135, 8.344, 4.941], [4.468, 8.395, 1.786], [5.092, 8.594, 4.832], [3.104, 10.272, 3.268], [10.55, 9.046, 9.551], [5.796, 10.572, 8.773], [10.403, 2.274, 4.385], [7.035, 2.384, 8.908], [1.36, 7.087, 10.662], [8.435, 5.135, 7.835], [4.352, 7.655, 9.48], [3.298, 6.844, 6.897], [4.476, 5.953, 0.838], [6.825, 1.572, 0.871], [3.322, 10.049, 10.673], [1.093, 3.37, 9.62], [9.779, 4.164, 2.708], [8.646, 0.294, 10.396], [10.064, 8.313, 6.894], [3.231, 4.28, 7.376], [2.353, 6.854, 2.741], [0.547, 6.089, 8.061], [9.948, 5.314, 10.538], [0.093, 3.724, 6.679], [4.667, 2.447, 10.202], [6.94, 2.837, 3.679]], "Sn": [[8.14, 2.302, 10.55], [8.887, 7.846, 2.939], [3.606, 8.337, 3.573], [6.83, 3.626, 7.411], [4.902, 0.437, 10.427], [6.711, 4.832, 4.024], [5.969, 7.02, 1.725], [2.52, 0.516, 4.678], [2.353, 10.978, 1.441], [4.065, 5.943, 8.489], [6.685, 9.71, 4.353], [0.118, 2.696, 2.467], [5.473, 1.792, 2.563], [3.991, 3.262, 5.66]]}}, "structure_relaxed_by_dft": {"cubic_cell_side_angstrom": 10.997, "positions_angstrom": {"Ga": [[0.248, 7.857, 8.238], [2.865, 8.606, 6.498], [0.064, 1.854, 10.176], [0.823, 7.084, 3.71], [9.121, 5.121, 1.285]], "In": [[0.177, 1.602, 6.462], [7.772, 5.927, 9.635], [10.332, 4.386, 8.476], [1.238, 5.043, 10.874], [3.023, 2.844, 8.895], [1.884, 10.532, 9.172], [6.186, 8.683, 9.568], [4.979, 0.344, 7.091], [9.787, 4.213, 4.955], [8.373, 7.042, 6.575], [10.014, 9.755, 5.271], [7.682, 10.541, 1.313], [3.141, 7.918, 0.22], [9.439, 10.615, 8.593], [8.099, 1.376, 4.964], [3.335, 4.921, 2.594], [5.292, 4.174, 10.975], [1.666, 5.354, 6.258], [10.832, 8.297, 0.516]], "O": [[5.148, 2.395, 7.01], [4.909, 3.645, 2.033], [3.461, 10.315, 6.123], [2.327, 2.006, 6.033], [2.861, 4.528, 4.599], [7.656, 5.909, 2.359], [0.786, 10.846, 5.431], [9.34, 0.312, 6.636], [1.535, 9.104, 1.368], [3.409, 0.822, 8.626], [1.29, 0.688, 10.92], [5.715, 4.537, 5.778], [0.304, 0.755, 8.493], [6.989, 7.252, 0.001], [5.832, 5.025, 8.777], [8.26, 5.664, 4.942], [6.988, 8.505, 2.63], [5.196, 6.068, 3.404], [7.558, 4.267, 0.115], [8.262, 3.055, 6.121], [3.221, 4.826, 9.915], [9.197, 9.148, 1.436], [4.194, 1.773, 4.22], [1.502, 1.232, 2.832], [6.557, 0.08, 5.764], [10.567, 8.405, 3.786], [4.076, 0.953, 1.284], [0.235, 5.766, 4.822], [9.599, 2.602, 9.212], [7.491, 7.662, 8.338], [2.079, 8.048, 4.9], [1.782, 8.865, 7.964], [10.2, 6.671, 1.88], [10.069, 2.228, 0.784], [6.047, 9.943, 0.211], [8.6, 10.67, 3.886], [6.235, 0.014, 2.901], [1.513, 4.025, 1.701], [8.102, 8.344, 4.955], [4.454, 8.388, 1.783], [5.061, 8.541, 4.846], [3.093, 10.21, 3.273], [10.523, 9.003, 9.535], [5.817, 10.571, 8.761], [10.34, 2.225, 4.383], [6.969, 2.413, 8.911], [1.353, 7.06, 10.586], [8.421, 5.136, 7.797], [4.341, 7.651, 9.425], [3.307, 6.816, 6.842], [4.477, 5.946, 0.801], [6.776, 1.566, 0.86], [3.335, 10.018, 10.652], [1.07, 3.356, 9.594], [9.71, 4.104, 2.712], [8.635, 0.281, 10.361], [10.032, 8.314, 6.894], [3.204, 4.273, 7.345], [2.34, 6.802, 2.655], [0.565, 6.061, 8.009], [9.914, 5.363, 10.515], [0.104, 3.713, 6.643], [4.607, 2.445, 10.181], [6.929, 2.838, 3.66]], "Sn": [[8.114, 2.286, 10.517], [8.847, 7.792, 2.956], [3.587, 8.265, 3.563], [6.801, 3.63, 7.385], [4.911, 0.451, 10.427], [6.676, 4.828, 3.997], [5.95, 7.018, 1.702], [2.509, 0.515, 4.667], [2.357, 10.918, 1.452], [4.04, 5.933, 8.453], [6.637, 9.673, 4.35], [0.098, 2.652, 2.475], [5.451, 1.795, 2.564], [3.967, 3.263, 5.646]]}}, "run_times": ["melt and quench on the learned potential PET-MAD-S 1.6 (with VASP's single points, to correct its pressure), 6 runs (99 to 102 atoms): 2,735 to 3,733 s each on 16 vCPUs (AMD EPYC, Intel Xeon).", "r²SCAN+rVV10 relaxation in VASP, 6 runs (99 to 102 atoms): 833 to 9,013 s each on 16 vCPUs (AMD EPYC, Intel Xeon).", "r²SCAN response to a field in VASP, 4 runs (99 to 102 atoms): 2,077 to 4,567 s each on 16 vCPUs (AMD EPYC, Intel Xeon).", "r²SCAN+rVV10 force constants in VASP, 4 runs (99 to 102 atoms): 833 to 4,511 s each on 16 vCPUs (AMD EPYC, Intel Xeon).", "r²SCAN+rVV10 elastic constants in VASP, 5 runs (99 to 102 atoms): 2,340 to 2,957 s each on 16 vCPUs (AMD EPYC, Intel Xeon).", "HSE06 levels in VASP, 4 runs (99 to 102 atoms): 317 to 394 s each on 16 vCPUs (AMD EPYC).", "r²SCAN optical spectrum in VASP, 4 runs (99 to 102 atoms): 913 to 1,437 s each on 16 vCPUs (AMD EPYC, Intel Xeon).", "r²SCAN+rVV10 elastic constants in VASP, with no result: 1,688 s on 16 vCPUs (AMD EPYC)."]}